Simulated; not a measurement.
{"formula": "AgV4Se8", "space_group": "C2/m", "property": "Bader charges", "method": {"name": "r²SCAN, with Bader's analysis of the density", "program": "our DFT code", "known_error": "In our tests on over 100 crystals, our DFT code's and VASP's mean charges of an element differed by 0.01 e in the median, and by about 0.3 e at most, in perchlorates, where our DFT code's match a calculation with all the electrons."}, "notes": ["A Bader charge is not an oxidation state: in a salt it's usually smaller, and in an alloy it also counts how the atoms share the space.", "Our own script averages the atoms' charges, and gives any maximum of the density on a bond between two like atoms of a non-metal or metalloid to those atoms.", "Electrons between the atoms, as in an electride, count as an atom's unless the density has a maximum there.", "The remaining notes are on the crystal's structure and ground state.", "Without a U, r²SCAN can turn an insulating sulfide or selenide with moments into a metal, as r²SCAN did GaV₄S₈ in our tests, though most such metals had no gap in HSE06 either.", "r²SCAN can give a metal moments that are too large, or that the real one lacks, and can choose the wrong order."], "caution": "The crystal's structure or ground state is in some doubt; see the notes after the results.", "values": {"mean_charges_e": {"Ag": 0.43, "V": 1.4, "Se": -0.75}, "mean_basin_volumes_Å3": {"Ag": 18.8, "V": 10.0, "Se": 27.6}}, "structure": {"cell": {"a": 12.192, "b": 7.121, "c": 8.693, "beta": 132.16}, "sites": [["Ag", "2a", 0, 0, 0], ["V", "4h", 0, 0.2826, 0.5], ["V", "4i", 0.2642, 0, 0.4866], ["Se", "4i", 0.0102, 0, 0.6975], ["Se", "4i", 0.4606, 0, 0.2479], ["Se", "8j", 0.2253, 0.2594, 0.2713]], "relaxed_in": "r²SCAN", "starting_structure": "a calculated one from the Alexandria database"}, "ground_state": {"method": "r²SCAN", "program": "our DFT code", "energy_above_hull_meV_per_atom": 5, "magnetic_order": "antiferromagnetic", "kind_of_order_is_decided_in_this_method": false}, "notes_on_the_results": {"notes": ["The remaining notes are on the crystal's structure and ground state.", "The magnetic order is undecided, since the lowest states are too close to rank with confidence."]}, "run_times": {"this_property": ["Our DFT code, r²SCAN single point with Bader charges (26 atoms, 180 k-points, spin-polarised): 1.7 min on 16 vCPUs (AMD EPYC)."]}}